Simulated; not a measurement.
{"formula": "Cu4Au5Ga2", "space_group": "C2/m", "property": "optical response and colour of a metal", "method": {"name": "r²SCAN", "program": "dft", "known_error": "In our tests on 21 metals, its reflectance near 633 nm missed the measured one by 4 percentage points in the median, but by 19 to 28 in copper, TiN and AuAl₂, and in an earlier test by 38 in VN."}, "notes": ["The spectrum is that of independent particles, without local fields or spin–orbit coupling. The free electrons' damping isn't calculated, but taken as 0.1 eV. The transitions between bands are smeared by 0.1 eV, and their lifetimes, which would smooth peaks and dips, are left out.", "A reflectance is a flat surface's at normal incidence, and the colour is that of its mirror reflection in daylight. They and ε are means over polarisations. The film is free-standing and has that mean ε, and the sunlight is AM1.5G. The sphere is far smaller than the wavelength, and a value for a range is a mean over photon energy.", "r²SCAN puts the filled d bands of Cu and Au too high, so any transitions from them begin too low, in a true metal by some tenths of an eV.", "The lowest plasmon is taken as the first energy at which ε₁ rises through zero with an ε₂ under 2, or under 5 if that zero is sharp."], "structure": {"cell": {"a": 8.869, "b": 3.812, "c": 10.018, "beta": 102.89}, "sites": [["Cu", "4i", 0.163, 0, 0.2653], ["Cu", "4i", 0.4471, 0, 0.1847], ["Au", "2a", 0, 0, 0], ["Au", "4i", 0.2716, 0, 0.8943], ["Au", "4i", 0.3681, 0, 0.5587], ["Ga", "4i", 0.0986, 0, 0.6451]], "relaxed_in": "r²SCAN", "starting_structure": "a calculated one from the Alexandria database"}, "values": {"unscreened_plasma_energy_of_free_electrons_eV": 6.44, "least_unscreened_plasma_energy_over_polarisations_eV": 6.19, "polarisation_of_plasmon_and_onset": "none, as they are those of the mean ε", "lowest_plasmon_eV": null, "interband_onset_eV": null, "reflectance_percent": {"450 nm": 59, "550 nm": 64, "633 nm": 74, "650 nm": 76}, "permittivity_at_633_nm": {"ε1": -14, "ε2": 11}, "interband_ε2": {"0.5 eV": 131, "0.75 eV": 88, "1 eV": 45, "1.25 eV": 24, "1.5 eV": 16, "2 eV": 10, "3 eV": 9.6, "5 eV": 5.3}, "plasmonic_quality_−ε1/ε2_at_633_nm": 1.3, "colour_CIELAB": {"L*": 85, "a*": 4, "b*": 6, "C*": 7}, "sunlight_absorbed_by_an_opaque_piece_percent": 24, "daylight_through_a_10_nm_film_percent": 32, "width_of_hyperbolic_range_eV": 0.0, "absorption_of_a_small_sphere_in_water_um2_per_um3": {"400 to 700 nm": 20, "700 to 1350 nm": 2.3}, "mean_interband_ε2_from_800_to_2500_nm": 55}, "ground_state": {"method": "r²SCAN", "program": "dft", "energy_above_hull_meV_per_atom": 41, "magnetic_order": "none"}, "notes_on_the_results": {"notes": ["The free electrons' plasma energy is 6.44 eV (6.6 along b, 6.5 at 7° from a and 6.2 nearly perpendicular to the ab plane). The mean ε₁ first rises through zero at 9.81 eV, but with an ε₂ of 2.5 that is too damped to count as a plasmon. With such a loss a zero counts only if its width is under a fifth of its energy, and this one's width is more than that energy. The mean ε has no plasmon up to 21 eV.", "The mean ε₂ of the transitions between bands is already over 1 at 0.3 eV, the lowest energy that is looked at, so no onset is given.", "At 633 nm, depending on the polarisation, the reflectance runs from 70 to 78%, a contrast of 8 points.", "The absorption of a small sphere of it in water has no strong, clear peak between 0.5 and 5 eV, but rises to 85 μm² per μm³ by 5 eV. The sphere's plasmon needs ε₁ near −3.5 and a small ε₂."]}, "run_times": {"this_property": ["r²SCAN single point with independent-particle optics (11 atoms, 384 k-points, 192-point k-mesh for the optics, 152 bands, k·p interpolation between the k-points): 54 s on 16 vCPUs (AMD EPYC)."]}}